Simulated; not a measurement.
{"material": "P2₁3 CoSi(100) on Pm-3m HfIr₃(100)", "family": "joints between two conductors", "design": {"substrate": "HfIr3", "film": "CoSi", "fit": 1}, "method": "One abrupt interface between two stoichiometric slabs in vacuum, at 0 K, with the film strained to the substrate. Indices are on the axes of each space group's standard setting. Each crystal was relaxed beforehand in r²SCAN+rVV10 in VASP. The learned potential PET-MAD ranked its faces and endings, and with D3 chose the arrangement, and but for magnetic metals and some other magnets set the film's thinning and inner displacements and each slab's far face, which DFT holds as they are. r²SCAN+rVV10 in our DFT code (PAW, 480 eV, dipole correction) relaxed up to 6 Å on each side of the interface, and the same atoms of each slab alone, for up to three pairs of endings. The values are those of the pair with the highest work of separation less the cost of its two cuts, which is the potential's less what the bare slabs gain in DFT.", "check_against_measurements": {"summary": "The works were compared with published values for 30 pairs. The 6 pairs of solid elements, whose values rest on estimated surface energies, were 0.27 J/m² off (root mean square), but the 24 of a metal on a carbide, nitride or boride, mostly measured as liquid drops and then raised by 28% (the median by which the solid metals' calculated surface energies exceed their liquids' measured surface tensions), were 1.3 J/m² too high on average, and their differences hardly beat predicting none (1.15 against 1.26 J/m²). The work functions of 41 faces, nearly all of elements, were 0.31 eV off, and 0.11 eV too low on average. Works between other compounds, and the distance, are unchecked. About a fifth of the library was added after this comparison: most of its magnets, ordered alloys and semimetals, every crystal of over 24 atoms, and those with Pr, Nd or a noble gas.", "properties": {"work of separation": {"bar": "missed, with an error in a change of 1.18 J/m², against a bar of 0.45 and 1.44 for predicting no change", "least_change_taken_as_resolved": "1.45 J/m²"}, "contact potential": {"bar": "missed, with an error in a change of 0.41 eV, against a bar of 0.30 and 0.82 for predicting no change", "least_change_taken_as_resolved": "0.45 eV"}}}, "warnings": ["Nothing tests how far the two crystals would react in time, or whether this interface could be grown. Other faces, endings or oxygen contents can give very different values."], "substrate": {"formula": "HfIr3", "space_group": "Pm-3m", "lattice_lengths_A": [3.926, 3.926, 3.926], "face": "(100)", "cells_in_the_ending": 1, "outer_planes_before_relaxing": "Ir₂, HfIr at 2.0 Å", "on_the_relaxed_bare_face": "each element's outermost atom lies at a depth of 0.0 Å for Ir and 1.9 Å for Hf", "bare_work_function_eV": 5.14}, "film": {"formula": "CoSi", "space_group": "P2_13", "lattice_lengths_A": [4.376, 4.376, 4.376], "face": "(100)", "cells_in_the_ending": 1, "outer_planes_before_relaxing": "CoSi, CoSi at 0.9 Å, CoSi at 2.2 Å", "on_the_relaxed_bare_face": "each element's outermost atom lies at a depth of 0.0 Å for Si and 0.0 Å for Co", "note": "The lattice lengths are the unstrained crystal's, and the bare levels the strained film's.", "bare_work_function_eV": 4.6}, "fit": "4 cells of CoSi(100) on 5 of HfIr₃(100), with [001] along [012], in 77.1 Å² and 156 atoms; the film is strained by +0.3% and +0.3% in the plane and +0.0% along its normal", "values": {"work_of_separation_J_per_m2": 4.7, "shortest_distance_across_A": 2.25, "contact_potential_eV": -0.53}, "standard_errors": {}, "definitions": {"work_of_separation_J_per_m2": "The energy to part the interface into two relaxed slabs, with the film still strained.", "shortest_distance_across_A": "The shortest distance between an atom of the substrate and one of the film.", "contact_potential_eV": "The film's work function less the substrate's, on the bare faces that join."}, "search": ["the learned potential PET-MAD, with D3's dispersion, relaxed 32 placings of 2 pairs of endings, and has a work of separation of 4.90 J/m² for this one", "HfIr₃ ends, before relaxing and in one cell of its face, in Ir₂, HfIr at 2.0 Å", "CoSi ends, before relaxing and in one cell of its face, in CoSi, CoSi at 0.9 Å, CoSi at 2.2 Å", "CoSi is chiral, and the search may have laid it in either hand"], "other_endings": ["in the same DFT with HfIr₃ ending in HfIr, Ir₂ at 2.0 Å, which ranks 0.41 J/m² behind: contact potential −0.25 eV and work of separation 4.30 J/m², with a bare work function of 4.85 eV for HfIr₃ and Si–Ir nearest across (its joined cell's furthest atom, of Si, moved 0.35 Å)"], "bonding": "shortest distance across 2.25 Å (Si–Ir, the film's atom first); contacts within 1.17 times their covalent radii and 0.7 Å of both atoms' shortest: Si–Ir 23.4 per nm² at 2.25–2.90 Å, Co–Ir 19.5 per nm² at 2.29–2.89 Å", "structure": {"cell_A": [[3.926, 7.852, 0.0], [-7.852, 3.926, 0.0], [0.0, 0.0, 38.4]], "symbols": "Hf Ir Ir Ir Hf Ir Ir Ir Hf Ir Ir Ir Hf Ir Ir Ir Hf Ir Ir Ir Hf Ir Ir Ir Hf Ir Ir Ir Hf Ir Ir Ir Hf Ir Ir Ir Hf Ir Ir Ir Hf Ir Ir Ir Hf Ir Ir Ir Hf Ir Ir Ir Hf Ir Ir Ir Hf Ir Ir Ir Co Si Si Co Co Si Si Co Co Si Si Co Co Si Si Co Co Si Si Co Co Si Si Co Co Si Si Co Co Si Si Co Co Si Si Co Co Si Si Co Co Si Si Co Co Si Si Co Co Si Si Co Co Si Si Co Co Si Si Co Co Si Si Co Co Si Si Co Co Si Si Co Co Si Si Co Co Si Si Co Co Si Si Co Co Si Si Co Co Si Si Co Co Si Si Co", "substrate_atoms": 60, "positions_from_the_learned_potential_A": [[-3.92, 3.92, 7.56], [-1.96, 5.88, 7.57], [-3.92, 5.89, 9.48], [-1.96, 3.93, 9.48], [-3.93, 3.93, 11.49], [-1.96, 5.89, 11.45], [-3.93, 5.9, 13.44], [-1.95, 3.93, 13.42], [-3.88, 3.87, 15.33], [-1.98, 5.89, 15.46], [-3.96, 5.84, 17.2], [-1.99, 3.96, 17.52], [-3.92, 7.85, 7.56], [-1.96, 9.81, 7.57], [-3.92, 9.81, 9.48], [-1.96, 7.85, 9.48], [-3.93, 7.85, 11.49], [-1.96, 9.81, 11.45], [-3.92, 9.82, 13.43], [-1.98, 7.85, 13.43], [-3.89, 7.89, 15.42], [-2.0, 9.83, 15.44], [-3.95, 9.88, 17.51], [-1.97, 8.01, 17.67], [-3.92, 11.78, 7.56], [-5.89, 5.88, 7.57], [0.0, 1.96, 9.48], [-5.89, 3.93, 9.48], [3.92, 7.85, 11.49], [-5.89, 5.89, 11.45], [0.0, 1.96, 13.42], [-5.89, 3.92, 13.42], [-7.84, 3.95, 15.41], [-5.87, 5.9, 15.37], [-0.05, 2.05, 17.64], [-5.81, 4.02, 17.27], [0.0, 3.92, 7.56], [1.97, 5.88, 7.57], [0.0, 5.89, 9.48], [-5.89, 7.85, 9.48], [-0.0, 3.93, 11.49], [1.96, 5.89, 11.45], [0.01, 5.88, 13.43], [-5.89, 7.85, 13.42], [-0.05, 3.91, 15.37], [1.99, 5.84, 15.37], [0.08, 5.95, 17.26], [1.89, 3.89, 17.28], [0.0, 7.85, 7.56], [-1.96, 1.96, 7.57], [0.0, 9.81, 9.48], [1.96, 7.85, 9.48], [-0.0, 7.85, 11.49], [-1.96, 1.96, 11.45], [0.0, 9.81, 13.41], [1.97, 7.86, 13.44], [-0.06, 7.86, 15.32], [-1.95, 1.95, 15.44], [-0.02, 9.76, 17.31], [1.92, 7.82, 17.17], [-3.99, 4.27, 30.78], [-1.66, 4.0, 30.84], [-3.06, 6.25, 30.2], [-2.64, 2.09, 29.97], [-2.45, 4.5, 28.69], [-0.85, 2.71, 28.71], [-3.43, 2.47, 27.89], [0.06, 4.64, 27.82], [-4.02, 4.24, 26.57], [-1.71, 4.06, 26.53], [-3.06, 6.27, 25.71], [-2.62, 2.12, 25.67], [-2.46, 4.5, 24.39], [-0.84, 2.72, 24.35], [-3.43, 2.46, 23.55], [0.06, 4.65, 23.48], [-4.03, 4.21, 22.27], [-1.7, 4.08, 22.18], [-3.05, 6.28, 21.38], [-2.61, 2.16, 21.4], [-2.54, 4.5, 20.14], [-0.86, 2.68, 19.91], [-3.44, 2.66, 19.37], [0.15, 4.51, 19.22], [-2.03, 8.19, 30.78], [0.31, 7.93, 30.84], [-1.1, 10.18, 30.2], [-0.68, 6.01, 29.97], [-0.49, 8.42, 28.69], [1.12, 6.64, 28.71], [-1.47, 6.39, 27.89], [2.02, 8.57, 27.82], [-2.06, 8.16, 26.57], [0.25, 7.98, 26.53], [-1.09, 10.2, 25.71], [-0.66, 6.05, 25.67], [-0.5, 8.42, 24.39], [1.12, 6.64, 24.35], [-1.45, 6.39, 23.52], [2.03, 8.57, 23.5], [-2.04, 8.14, 22.24], [0.27, 7.94, 22.14], [-1.09, 10.2, 21.38], [-0.65, 6.04, 21.24], [-0.49, 8.44, 20.1], [0.97, 6.67, 19.59], [-1.65, 6.08, 18.91], [1.93, 8.71, 19.31], [-0.06, 2.3, 30.78], [-5.58, 5.96, 30.84], [0.87, 4.29, 30.2], [-6.57, 4.05, 29.97], [-6.38, 6.46, 28.69], [-4.77, 4.67, 28.71], [-7.36, 4.43, 27.89], [-3.87, 6.61, 27.82], [-0.09, 2.27, 26.57], [-5.64, 6.02, 26.53], [0.87, 4.31, 25.71], [-6.55, 4.08, 25.67], [-6.39, 6.46, 24.39], [-4.77, 4.68, 24.35], [-7.34, 4.43, 23.52], [-3.86, 6.61, 23.49], [-0.08, 2.26, 22.23], [-5.62, 5.99, 22.12], [0.88, 4.31, 21.36], [-6.53, 4.08, 21.24], [-6.4, 6.47, 20.05], [-4.93, 4.69, 19.58], [-7.51, 4.12, 18.94], [-3.93, 6.71, 19.33], [1.9, 6.23, 30.78], [-3.62, 9.89, 30.84], [2.83, 8.21, 30.2], [-4.6, 7.98, 29.97], [-4.42, 10.39, 28.69], [-2.81, 8.6, 28.71], [-5.4, 8.36, 27.89], [-1.9, 10.53, 27.82], [1.87, 6.2, 26.57], [-3.67, 9.95, 26.53], [2.83, 8.24, 25.71], [-4.59, 8.01, 25.67], [-4.42, 10.38, 24.39], [-2.81, 8.61, 24.35], [-5.39, 8.35, 23.55], [-1.91, 10.54, 23.48], [1.87, 6.18, 22.27], [-3.67, 9.97, 22.18], [2.83, 8.25, 21.36], [-4.58, 8.04, 21.39], [-4.51, 10.4, 20.13], [-2.81, 8.53, 19.95], [-5.35, 8.54, 19.33], [-1.85, 10.35, 19.22]], "relaxed_positions_A": [[-3.92, 3.92, 7.56], [-1.96, 5.88, 7.57], [-3.92, 5.89, 9.48], [-1.96, 3.93, 9.48], [-3.93, 3.93, 11.49], [-1.96, 5.89, 11.45], [-3.93, 5.89, 13.43], [-1.95, 3.92, 13.42], [-3.88, 3.86, 15.31], [-1.97, 5.89, 15.44], [-3.93, 5.83, 17.2], [-2.01, 3.93, 17.5], [-3.92, 7.85, 7.56], [-1.96, 9.81, 7.57], [-3.92, 9.81, 9.48], [-1.96, 7.85, 9.48], [-3.93, 7.85, 11.49], [-1.96, 9.81, 11.45], [-3.92, 9.82, 13.42], [-1.98, 7.84, 13.43], [-3.89, 7.88, 15.41], [-2.0, 9.82, 15.42], [-3.96, 9.85, 17.5], [-1.98, 8.01, 17.67], [-3.92, 11.78, 7.56], [-5.89, 5.88, 7.57], [0.0, 1.96, 9.48], [-5.89, 3.93, 9.48], [3.92, 7.85, 11.49], [-5.89, 5.89, 11.45], [0.0, 1.96, 13.42], [-5.89, 3.91, 13.42], [-7.84, 3.94, 15.41], [-5.87, 5.9, 15.37], [-0.07, 2.06, 17.64], [-5.81, 4.01, 17.25], [0.0, 3.92, 7.56], [1.97, 5.88, 7.57], [0.0, 5.89, 9.48], [-5.89, 7.85, 9.48], [-0.0, 3.93, 11.49], [1.96, 5.89, 11.45], [0.0, 5.88, 13.42], [-5.88, 7.85, 13.41], [-0.04, 3.92, 15.37], [2.0, 5.84, 15.38], [0.05, 5.94, 17.23], [1.87, 3.85, 17.29], [0.0, 7.85, 7.56], [-1.96, 1.96, 7.57], [0.0, 9.81, 9.48], [1.96, 7.85, 9.48], [-0.0, 7.85, 11.49], [-1.96, 1.96, 11.45], [0.01, 9.8, 13.41], [1.97, 7.85, 13.43], [-0.03, 7.86, 15.32], [-1.95, 1.96, 15.46], [-0.03, 9.77, 17.3], [1.93, 7.8, 17.18], [-4.01, 4.29, 30.8], [-1.68, 4.02, 30.87], [-3.08, 6.27, 30.23], [-2.66, 2.11, 30.0], [-2.48, 4.52, 28.72], [-0.87, 2.73, 28.73], [-3.46, 2.49, 27.92], [0.04, 4.66, 27.84], [-4.04, 4.26, 26.59], [-1.73, 4.08, 26.55], [-3.08, 6.29, 25.74], [-2.65, 2.14, 25.69], [-2.48, 4.52, 24.42], [-0.87, 2.74, 24.37], [-3.44, 2.48, 23.57], [0.04, 4.68, 23.51], [-4.05, 4.24, 22.26], [-1.73, 4.09, 22.2], [-3.08, 6.31, 21.38], [-2.64, 2.17, 21.39], [-2.58, 4.53, 20.13], [-0.9, 2.72, 19.89], [-3.48, 2.67, 19.36], [0.12, 4.6, 19.22], [-2.05, 8.22, 30.8], [0.28, 7.95, 30.87], [-1.12, 10.2, 30.23], [-0.7, 6.04, 30.0], [-0.51, 8.45, 28.72], [1.09, 6.66, 28.73], [-1.49, 6.42, 27.92], [2.0, 8.59, 27.84], [-2.08, 8.19, 26.59], [0.23, 8.01, 26.55], [-1.12, 10.22, 25.74], [-0.68, 6.07, 25.69], [-0.52, 8.44, 24.42], [1.1, 6.66, 24.37], [-1.48, 6.41, 23.55], [2.01, 8.6, 23.51], [-2.08, 8.17, 22.24], [0.24, 7.97, 22.17], [-1.13, 10.22, 21.39], [-0.69, 6.06, 21.27], [-0.53, 8.45, 20.1], [0.99, 6.69, 19.75], [-1.65, 6.11, 18.93], [1.89, 8.72, 19.29], [-0.09, 2.33, 30.8], [-5.61, 5.98, 30.87], [0.85, 4.31, 30.23], [-6.59, 4.07, 30.0], [-6.4, 6.48, 28.72], [-4.8, 4.69, 28.73], [-7.38, 4.45, 27.92], [-3.89, 6.63, 27.84], [-0.12, 2.3, 26.59], [-5.66, 6.04, 26.55], [0.85, 4.33, 25.74], [-6.57, 4.11, 25.69], [-6.41, 6.48, 24.42], [-4.79, 4.7, 24.37], [-7.37, 4.46, 23.54], [-3.88, 6.63, 23.51], [-0.1, 2.3, 22.23], [-5.65, 6.01, 22.12], [0.84, 4.32, 21.38], [-6.57, 4.1, 21.24], [-6.43, 6.51, 20.0], [-4.93, 4.69, 19.64], [-7.53, 4.11, 18.91], [-3.98, 6.72, 19.3], [1.88, 6.25, 30.8], [-3.64, 9.91, 30.87], [2.81, 8.24, 30.23], [-4.63, 8.0, 30.0], [-4.44, 10.41, 28.72], [-2.83, 8.62, 28.73], [-5.42, 8.38, 27.92], [-1.93, 10.55, 27.84], [1.85, 6.22, 26.59], [-3.7, 9.97, 26.55], [2.81, 8.26, 25.74], [-4.61, 8.03, 25.69], [-4.45, 10.41, 24.42], [-2.83, 8.63, 24.37], [-5.41, 8.37, 23.57], [-1.92, 10.57, 23.51], [1.83, 6.2, 22.26], [-3.69, 9.98, 22.2], [2.82, 8.29, 21.37], [-4.62, 8.04, 21.37], [-4.54, 10.42, 20.14], [-2.85, 8.56, 19.93], [-5.4, 8.59, 19.32], [-1.87, 10.38, 19.21]], "largest_force_eV_per_A": 0.026}, "run_times": ["structure search with the learned potential PET-MAD and D3 (156 atoms): 317 s on 16 vCPUs (AMD EPYC).", "r²SCAN+rVV10 relaxation of a slab in our DFT code, 5 runs (60 to 156 atoms): 30 to 346 s each on 16 vCPUs (AMD EPYC).", "r²SCAN+rVV10 single point of a slab in our DFT code, 5 runs (60 to 156 atoms): 63 to 725 s each on 16 vCPUs (AMD EPYC)."]}